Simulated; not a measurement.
{"formula": "Sr2TiO4", "space_group": "I4/mmm", "property": "the gap in a hybrid that is tuned to an exact condition in this crystal", "method": {"name": "an optimally tuned hybrid, starting from the crystal as relaxed in r²SCAN", "program": "Our DFT code; Quantum ESPRESSO 7.5 and the patched development version 8.0dev_s227 for the tuning; Wannier90 4.0.3", "run_in": "an optimally tuned hybrid with spin–orbit coupling", "in_general": "It is a PBE-based variant of Wing et al.'s hybrid (arXiv:2012.03278). Exact exchange has a share 1/ε∞ at long range. At short range it is tuned until removing an electron from a valence Wannier function costs its level's depth. Elements beyond Ni bring spin–orbit coupling. On 16 simple solids' measured cells, ours missed measured gaps by 0.13 eV on average, 0.4 at worst, allowing for omitted zero-point motion. Quantum ESPRESSO gives the energies, Wannier90 the function, pydefect the images' term and our DFT code the bands. Our own scripts find the share and the function's level and spread, and take spin–orbit coupling and off-mesh edges from a simpler hybrid.", "caveats": ["With r²SCAN's permittivity in place of a hybrid's, this version's gaps lay 0.1 eV under the published method's on average in 16 solids, and 0.3 eV under at most."]}, "notes": ["The crystal as relaxed in r²SCAN was calculated, with no atom moved, in a hybrid based on PBE whose share of exact exchange changes smoothly with the distance between electrons, from one value to another, and is half-way at 1.3 Å. That distance, set by a range parameter of 0.2 per bohr, is held fixed. Quantum ESPRESSO and Wannier90 tuned the share, and our DFT code gave the bands.", "The share at short range was tuned on a Wannier function of the topmost isolated valence bands (12 per formula unit), the one whose mean level was highest in a first trial. Its centre is at O, and its spread is 1.35 Å²."], "structure": {"cell": {"a": 3.889, "c": 12.586}, "sites": [["Sr", "4e", 0, 0, 0.3547], ["Ti", "2a", 0, 0, 0], ["O", "4c", 0, 0.5, 0], ["O", "4e", 0, 0, 0.1578]], "relaxed_in": "r²SCAN", "starting_structure": "a measured one from the Crystallography Open Database"}, "values": {"band_gap_by_the_optimally_tuned_hybrid_in_eV": 4.04, "excess_of_the_least_direct_gap_over_the_band_gap_by_the_optimally_tuned_hybrid_in_eV": 0.16, "tuned_share_of_exact_exchange_at_short_range_in_%": 23.2, "spread_of_the_Wannier_function_that_it's_tuned_on_in_Å²": 1.35}, "notes_on_the_results": {"notes": ["At long range the share is 22.0%, the inverse of the electronic permittivity, which by perturbation theory in r²SCAN is 4.55, the mean of the principal values 4.40, 4.62 and 4.62.", "In exact theory, taking an electron out of the highest filled level costs just that level's depth. A solid's bands are too spread out to show whether a hybrid obeys this, so it is asked of the function. In a cell of 35 atoms, with 0.59 eV added for the hole's periodic images, taking the electron out cost 0.05 eV more than the depth at a share of 22%, and 0.23 eV less than the depth at a share of 29%. A straight line through those gives the tuned share, 23.2%. An error of a tenth in the images' term would move that by 1.5 points.", "Band gap in the tuned hybrid, with spin–orbit coupling: 4.04 eV, indirect, from the zone-boundary point k = (0.5, 0.5, 0) to Γ. The least direct gap is 4.20 eV, at Γ. Without the coupling the band gap is the same. Here k is in the reciprocal axes of the conventional cell."]}, "run_times": {"this_calculation": ["Our DFT code, r²SCAN DFPT permittivity and Born charges with their ground state (7 atoms, 147 k-points, 256-point k-mesh for the field's response in a reduced basis): 1.8 min on 4 vCPUs (AMD EPYC).", "pydefect, image-charge correction: 2 s on 4 vCPUs (AMD EPYC).", "Our DFT code, PBE-based global hybrid single point with band energies (7 atoms, 147 k-points, bands at 7 k-points): 49 s on 16 vCPUs (Intel Xeon).", "Our DFT code, range-separated hybrid single point (7 atoms, 147 k-points): 9 s on 16 vCPUs (Intel Xeon).", "Our DFT code, r²SCAN+SOC single point with band energies (7 atoms, 75 k-points, with a search for the band edges over many further k-points): 30 s on 16 vCPUs (Intel Xeon).", "Our DFT code, PBE-based global hybrid+SOC single point with band energies (7 atoms, 147 k-points, bands at 1 k-point): 2.8 min on 16 vCPUs (Intel Xeon)."]}}